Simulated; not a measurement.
{"material": "amorphous SiO₂/largely crystalline HfO₂ with an oxide layer of 50% Mo and 50% Pr", "family": "dipole layers between amorphous silica and largely crystalline hafnia", "design": {"dopant": "Pr", "codopant": "Mo", "share": 50}, "added_cations_1e14_per_cm2": {"Mo": 3.63, "Pr": 3.63}, "method": "Learned potentials made this structure. NEP89 quenched the two films, and PET-MAD relaxed them, and then, with every mass set to 25 u, melted the middle of the stack at 5000 K, held it at 3200 K for 4.5 ps, cooled it to 1400 K in 9 ps and then to 100 K, and relaxed it. r²SCAN in our DFT code at 500 eV (PAW, Γ point, dipole correction) then relaxed it for up to 12 steps, towards 0.12 eV/Å. Atoms tagged 0 stayed where the potentials put them, and those tagged 2 moved as one body. The undoped stacks' and crystalline oxides' values were calculated beforehand in our DFT code, with the same PAW files. A threshold shift is the vacuum step of a blank, which is the same stack with a layer of HfO₂, less this stack's. The learned potential is poor for open 4f shells, so it melted La in place of Pr, and only the DFT relaxation tells the two apart. There Pr is trivalent, with its 4f electrons held in the core, so their levels are left out of the gap.", "check_against_measurements": "This method missed its check: for six elements, differences between mean shifts were 0.32 V off, where 0.25 was allowed and predicting no change gives 0.44. That supports a large change's direction, and not its size. The other quantities are unchecked. No measured shift was compared for Mo. No measured shift was compared for Pr.", "limits": "There is no silicon channel, gate metal or fixed charge, and the layer was put at the interface by hand. The potentials have no explicit long-range electrostatics. PET-MAD's energies favour large dipoles more than r²SCAN's do, so it probably exaggerates differences between layers. The slab's free faces can set its gap. The melt's height is fixed by an assumed volume for each oxide, which the added thickness mostly repeats.", "note": "This is one small glass. Its step scatters from glass to glass by 0.6 to 1.2 V, depending on the layer, so only the mean of many is a prediction. A state's shares are as our DFT code divides it among the atoms, and another division would give other shares.", "caution": "Some of these results are doubtful; see the notes after them.", "zero_of_the_shifts": "The blank only adds HfO₂ to HfO₂, which should shift nothing, yet its vacuum step lies 0.26 ± 0.05 V from that of the stack with no layer, for an unknown cause. So the zero of these shifts is unsure by about that much, and those from the blank were mostly more negative than the measured ones.", "threshold_shift_of_all_cells_V": {"mean": -0.447, "standard_error": 0.077, "cells": 127, "mean_from_the_stack_with_no_layer": -0.185}, "r2SCAN": {"vacuum_step_hafnia_less_silica_eV": -1.11, "slab_gap_eV": 3.166, "highest_filled_state_shares": {"Si": 0.0, "O": 0.95, "Hf": 0.04, "Pr": 0.0, "Mo": 0.0}, "lowest_empty_state_shares": {"Si": 0.0, "O": 0.39, "Hf": 0.0, "Pr": 0.03, "Mo": 0.57}, "threshold_shift_V": -0.37, "largest_force_left_eV_per_angstrom": 0.086, "dopants": {"Mo": {"effective_coordination_number": 3.94, "oxygen_bond_angstrom": 1.774, "share_of_its_oxygens_on_Si": 0.06, "share_of_its_oxygens_on_Hf": 0.29}, "Pr": {"effective_coordination_number": 6.19, "oxygen_bond_angstrom": 2.441, "share_of_its_oxygens_on_Si": 0.22, "share_of_its_oxygens_on_Hf": 0.52}}, "Si_O_Si_bridges": 45, "oxygens_on_one_Si": 6, "O_O_bonds": 0}, "structure_from_the_learned_potentials": {"cell_angstrom": [10.5, 10.5, 30.0], "elements": "Si O Si O O O O O O Si O O Si O O O Si O O O Si O O O Si O O O O O Si O Si Si Si Si Si Si O O O O O Si Si O O O Si O O Si O Si Si O O Si O Si O O O O Si O O O O O Si O O Hf O O O O O O O O Hf Hf O Hf O O Hf O O O O O O O O O Hf Hf Hf Hf Hf Hf Hf O Hf O O O O O Hf Hf Hf Hf O O O Hf O O O Hf O O O Hf O O O O O Hf Hf O O O O Hf O Hf O O O O Pr O O O Mo Pr Mo O O Pr O O O O Mo O O O O O O O Pr Mo", "tags": "00101001100001000111111100000101000011100011011011010110011001000110111021122122111211212121211222121211122111121121221122221122221212211212122111111111111111111111111111", "positions_angstrom": [[4.132, 8.754, 5.828], [2.688, 8.373, 5.126], [8.882, 9.986, 12.669], [7.721, 10.191, 6.189], [8.085, 7.432, 9.899], [3.812, 10.216, 6.436], [1.936, 1.716, 5.946], [3.976, 2.94, 10.081], [3.868, 8.941, 12.196], [5.612, 3.394, 6.54], [0.353, 2.418, 8.036], [10.269, 0.332, 6.542], [8.254, 7.881, 8.363], [9.53, 3.044, 10.174], [8.756, 3.938, 7.798], [3.432, 5.638, 8.246], [9.342, 2.672, 8.63], [1.506, 2.174, 10.452], [2.226, 6.784, 12.033], [6.452, 2.2, 10.55], [3.563, 7.546, 11.474], [10.06, 6.694, 11.579], [10.242, 2.402, 12.549], [1.296, 6.224, 9.667], [0.407, 1.832, 6.498], [3.043, 1.366, 8.216], [9.001, 9.326, 8.346], [4.945, 4.82, 6.116], [0.233, 7.231, 5.447], [8.38, 8.464, 12.408], [9.237, 6.753, 5.886], [3.365, 7.81, 9.879], [8.638, 3.799, 6.171], [2.546, 6.866, 8.871], [3.883, 5.871, 6.691], [1.753, 7.31, 5.973], [0.992, 6.038, 11.238], [6.695, 1.411, 11.964], [3.354, 0.392, 10.538], [9.83, 2.774, 5.671], [2.514, 5.866, 5.796], [5.71, 3.415, 8.144], [0.471, 0.932, 14.711], [1.113, 10.359, 13.688], [7.04, 8.724, 5.97], [5.922, 4.718, 10.348], [0.023, 10.042, 12.461], [8.46, 1.379, 8.152], [5.521, 3.278, 9.744], [1.373, 9.022, 14.559], [4.424, 7.41, 6.716], [8.54, 7.189, 11.441], [5.634, 8.903, 5.166], [5.986, 5.542, 11.708], [0.32, 3.003, 11.199], [9.16, 6.843, 7.509], [8.917, 5.226, 5.458], [2.909, 1.753, 9.779], [0.916, 4.473, 11.558], [3.354, 1.25, 6.647], [6.888, 8.104, 7.492], [7.008, 6.496, 15.055], [7.098, 3.296, 5.874], [4.581, 2.198, 6.136], [8.854, 0.055, 7.302], [2.58, 0.455, 13.121], [5.148, 0.828, 12.378], [1.863, 7.658, 7.593], [7.494, 6.075, 12.006], [4.894, 6.688, 11.669], [3.734, 0.029, 12.046], [8.114, 7.74, 5.223], [9.18, 1.47, 24.82], [9.194, 6.728, 20.779], [7.967, 4.914, 21.233], [6.371, 1.468, 24.87], [9.181, 4.972, 24.817], [5.264, 8.365, 20.722], [1.441, 3.219, 23.058], [3.936, 8.468, 24.821], [0.727, 4.588, 17.677], [0.386, 2.866, 19.725], [4.297, 10.132, 20.75], [10.475, 10.217, 24.446], [8.622, 0.082, 14.148], [9.943, 3.045, 17.521], [3.931, 1.475, 24.816], [8.108, 6.475, 19.133], [7.808, 1.47, 23.347], [7.438, 8.727, 16.276], [3.972, 6.718, 22.861], [0.638, 0.021, 20.128], [9.187, 8.471, 24.82], [6.13, 3.909, 15.709], [4.783, 8.568, 16.953], [3.928, 4.972, 24.821], [6.37, 4.968, 24.871], [3.966, 3.226, 22.861], [9.24, 2.131, 14.26], [5.225, 6.719, 24.446], [4.139, 6.687, 20.654], [2.56, 4.97, 23.345], [4.202, 3.249, 20.777], [1.577, 4.837, 19.448], [9.263, 3.314, 20.741], [6.691, 3.219, 23.057], [10.478, 6.719, 24.442], [2.805, 4.941, 21.201], [0.011, 8.139, 20.469], [3.015, 10.24, 19.137], [8.489, 3.756, 18.903], [9.217, 3.218, 22.863], [6.73, 4.985, 19.523], [1.614, 8.678, 19.448], [7.808, 4.97, 23.346], [9.255, 10.066, 20.622], [9.22, 10.218, 22.863], [1.121, 4.97, 24.868], [2.492, 6.722, 19.238], [1.823, 1.43, 19.302], [1.121, 1.468, 24.874], [6.377, 8.471, 24.872], [6.694, 10.218, 23.054], [5.22, 3.22, 24.444], [2.994, 2.78, 16.39], [5.481, 10.2, 14.78], [6.696, 6.72, 23.06], [5.228, 10.218, 24.445], [1.444, 10.22, 23.058], [3.971, 10.216, 22.864], [2.808, 8.512, 21.19], [9.221, 6.721, 22.86], [2.79, 1.514, 21.206], [2.563, 8.47, 23.347], [2.557, 1.47, 23.347], [7.662, 1.442, 18.39], [5.288, 1.52, 20.647], [1.447, 6.721, 23.052], [0.241, 3.42, 15.398], [10.471, 3.218, 24.447], [0.007, 5.181, 20.652], [7.813, 8.47, 23.348], [1.128, 8.468, 24.87], [5.26, 1.44, 17.031], [2.903, 3.242, 19.204], [8.77, 9.659, 18.764], [6.758, 8.325, 18.676], [8.805, 1.99, 16.209], [5.377, 6.355, 18.969], [2.41, 5.489, 15.52], [5.782, 8.625, 15.477], [4.859, 2.022, 14.763], [6.93, 4.874, 14.493], [7.884, 0.338, 11.658], [5.658, 10.278, 19.122], [9.728, 10.134, 16.594], [8.047, 8.47, 21.214], [0.558, 1.387, 17.664], [4.706, 7.563, 14.549], [8.552, 4.245, 14.29], [2.036, 3.767, 15.317], [7.096, 2.207, 13.326], [1.086, 8.697, 17.518], [8.478, 1.457, 21.098], [5.637, 3.345, 19.041], [5.342, 4.963, 21.045], [2.859, 3.299, 13.844], [5.716, 4.645, 13.055], [2.575, 7.75, 15.963], [5.997, 1.514, 18.621]]}, "structure_after_r2SCAN": {"cell_angstrom": [10.5, 10.5, 30.0], "elements": "Si O Si O O O O O O Si O O Si O O O Si O O O Si O O O Si O O O O O Si O Si Si Si Si Si Si O O O O O Si Si O O O Si O O Si O Si Si O O Si O Si O O O O Si O O O O O Si O O Hf O O O O O O O O Hf Hf O Hf O O Hf O O O O O O O O O Hf Hf Hf Hf Hf Hf Hf O Hf O O O O O Hf Hf Hf Hf O O O Hf O O O Hf O O O Hf O O O O O Hf Hf O O O O Hf O Hf O O O O Pr O O O Mo Pr Mo O O Pr O O O O Mo O O O O O O O Pr Mo", "tags": "00101001100001000111111100000101000011100011011011010110011001000110111021122122111211212121211222121211122111121121221122221122221212211212122111111111111111111111111111", "positions_angstrom": [[4.132, 8.754, 5.828], [2.688, 8.373, 5.126], [8.809, 9.934, 12.627], [7.721, 10.191, 6.189], [8.086, 7.407, 9.887], [3.812, 10.216, 6.436], [1.936, 1.716, 5.946], [3.944, 2.959, 10.068], [3.871, 8.926, 12.174], [5.612, 3.394, 6.54], [0.353, 2.418, 8.036], [10.269, 0.332, 6.542], [8.254, 7.881, 8.363], [9.517, 3.036, 10.174], [8.756, 3.938, 7.798], [3.432, 5.638, 8.246], [9.342, 2.672, 8.63], [1.488, 2.166, 10.441], [2.267, 6.736, 12.008], [6.396, 2.193, 10.566], [3.595, 7.523, 11.458], [10.083, 6.711, 11.568], [10.232, 2.345, 12.538], [1.302, 6.211, 9.663], [0.407, 1.832, 6.498], [3.043, 1.366, 8.216], [9.001, 9.326, 8.346], [4.945, 4.82, 6.116], [0.233, 7.231, 5.447], [8.313, 8.413, 12.381], [9.237, 6.753, 5.886], [3.386, 7.802, 9.866], [8.638, 3.799, 6.171], [2.546, 6.866, 8.871], [3.883, 5.871, 6.691], [1.753, 7.31, 5.973], [1.002, 6.018, 11.233], [6.626, 1.39, 11.973], [3.352, 0.391, 10.518], [9.83, 2.774, 5.671], [2.514, 5.866, 5.796], [5.71, 3.415, 8.144], [0.42, 0.787, 14.669], [1.044, 10.256, 13.603], [7.04, 8.724, 5.97], [5.903, 4.719, 10.336], [-0.059, 9.995, 12.377], [8.46, 1.379, 8.152], [5.495, 3.281, 9.742], [1.306, 8.89, 14.423], [4.424, 7.41, 6.716], [8.545, 7.145, 11.424], [5.634, 8.903, 5.166], [6.004, 5.521, 11.709], [0.304, 2.982, 11.204], [9.16, 6.843, 7.509], [8.917, 5.226, 5.458], [2.895, 1.757, 9.776], [0.884, 4.458, 11.566], [3.354, 1.25, 6.647], [6.888, 8.104, 7.492], [7.076, 6.31, 15.12], [7.098, 3.296, 5.874], [4.581, 2.198, 6.136], [8.854, 0.055, 7.302], [2.49, 0.388, 13.058], [5.084, 0.822, 12.41], [1.863, 7.658, 7.593], [7.534, 5.999, 11.983], [4.953, 6.707, 11.656], [3.691, 0.01, 12.031], [8.114, 7.74, 5.223], [9.299, 1.22, 24.737], [9.277, 6.488, 20.69], [8.053, 4.675, 21.15], [6.49, 1.218, 24.788], [9.3, 4.722, 24.735], [5.356, 8.125, 20.618], [1.56, 2.969, 22.976], [4.055, 8.218, 24.738], [0.847, 4.379, 17.6], [0.458, 2.624, 19.632], [4.372, 9.897, 20.661], [10.594, 9.967, 24.364], [8.56, -0.012, 14.119], [10.059, 2.836, 17.474], [4.05, 1.225, 24.733], [8.191, 6.254, 19.045], [7.927, 1.22, 23.265], [7.381, 8.694, 16.206], [4.091, 6.468, 22.779], [0.716, -0.225, 20.054], [9.306, 8.221, 24.738], [6.13, 3.765, 15.684], [4.727, 8.395, 16.943], [4.047, 4.722, 24.739], [6.489, 4.718, 24.789], [4.085, 2.976, 22.779], [9.229, 2.037, 14.246], [5.344, 6.469, 24.364], [4.235, 6.456, 20.561], [2.679, 4.72, 23.263], [4.3, 3.017, 20.696], [1.677, 4.602, 19.382], [9.344, 3.079, 20.656], [6.81, 2.969, 22.975], [10.597, 6.469, 24.36], [2.905, 4.695, 21.122], [0.087, 7.89, 20.352], [3.089, 10.003, 19.045], [8.577, 3.539, 18.822], [9.336, 2.968, 22.781], [6.816, 4.758, 19.434], [1.695, 8.438, 19.351], [7.927, 4.72, 23.264], [9.328, 9.817, 20.522], [9.339, 9.968, 22.78], [1.24, 4.72, 24.786], [2.572, 6.484, 19.163], [1.902, 1.178, 19.234], [1.24, 1.218, 24.792], [6.496, 8.221, 24.79], [6.813, 9.968, 22.972], [5.34, 2.97, 24.362], [3.098, 2.872, 16.334], [5.247, 10.151, 14.822], [6.815, 6.47, 22.978], [5.347, 9.968, 24.363], [1.563, 9.97, 22.976], [4.09, 9.966, 22.781], [2.903, 8.275, 21.1], [9.34, 6.471, 22.778], [2.887, 1.258, 21.124], [2.682, 8.22, 23.264], [2.676, 1.22, 23.265], [7.73, 1.212, 18.344], [5.385, 1.279, 20.578], [1.566, 6.471, 22.97], [0.268, 3.254, 15.36], [10.59, 2.968, 24.364], [0.089, 4.94, 20.556], [7.932, 8.22, 23.266], [1.247, 8.218, 24.787], [5.3, 1.282, 16.979], [2.986, 2.991, 19.138], [8.822, 9.421, 18.674], [6.815, 8.087, 18.6], [8.867, 1.807, 16.196], [5.457, 6.116, 18.87], [2.255, 5.476, 15.292], [5.707, 8.592, 15.474], [4.828, 1.979, 14.772], [6.956, 4.731, 14.479], [7.798, 0.304, 11.648], [5.72, 10.046, 19.033], [9.746, 9.964, 16.507], [8.131, 8.222, 21.126], [0.658, 1.156, 17.577], [4.768, 7.475, 14.478], [8.593, 4.123, 14.289], [2.029, 3.718, 15.238], [7.041, 2.171, 13.338], [1.132, 8.512, 17.429], [8.578, 1.213, 21.023], [5.72, 3.112, 18.999], [5.437, 4.744, 20.968], [2.827, 3.178, 13.778], [5.719, 4.618, 13.039], [2.564, 7.662, 15.811], [6.064, 1.284, 18.559]]}, "notes_on_the_results": {"known_limit": "Where our DFT code holds a lanthanide's 4f shell in the core, it uses pslibrary's PAW files with an added f projector. That projector was set by agreement with VASP, so a repeat in VASP isn't wholly independent. "}, "run_times": ["melt and quench of 2 cells with the learned potential PET-MAD, 64 runs (170 atoms): 4,188 to 8,327 s each on 4 vCPUs (AMD EPYC).", "r²SCAN relaxation in our DFT code, 128 runs (170 atoms): 178 to 1,289 s each on 16 vCPUs (AMD EPYC, Intel Xeon).", "HSE06 single point in our DFT code, 4 runs (170 atoms): 519 to 1,327 s each on 16 vCPUs (AMD EPYC, Intel Xeon)."]}